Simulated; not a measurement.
{"formula": "Mg6Pd7Al16", "space_group": "Fm-3m", "property": "electric field gradients and quadrupole couplings", "method": {"name": "r²SCAN", "program": "our DFT code", "known_error": "In our tests on 74 crystals, 83 quadrupole couplings of various elements lay typically 10% from the measured ones, and within 25% four times in five, though small ones can be far off."}, "notes": ["The gradients are for atoms at rest. Vzz is the tensor's principal value of largest size. A coupling is the size of eQVzz/h, for the isotope's tabulated quadrupole moment Q (Stone, IAEA, INDC(NDS)-0833, 2021). A site's number counts its element's sites in the structure's order."], "caution": "Some of these results are doubtful; see the notes after them.", "values": {"sites": {"Mg": {"Vzz_1e21_V_per_m2": 0.93, "asymmetry": 0.0, "isotope": "25Mg", "quadrupole_coupling_size_MHz": 4.48, "highest_NQR_line_MHz": 1.34}, "Pd1": {"Vzz_1e21_V_per_m2": 0.0}, "Pd2": {"Vzz_1e21_V_per_m2": -3.98, "asymmetry": 0.72, "isotope": "105Pd", "quadrupole_coupling_size_MHz": 63.6, "highest_NQR_line_MHz": 17.6}, "Al1": {"Vzz_1e21_V_per_m2": -1.03, "asymmetry": 0.0, "Vzz_axis": "along ⟨111⟩ (towards a neighbouring Pd)", "isotope": "27Al", "quadrupole_coupling_size_MHz": 3.66, "highest_NQR_line_MHz": 1.1}, "Al2": {"Vzz_1e21_V_per_m2": 1.41, "asymmetry": 0.0, "Vzz_axis": "along ⟨111⟩", "isotope": "27Al", "quadrupole_coupling_size_MHz": 5.02, "highest_NQR_line_MHz": 1.5}}}, "structure": {"cell": {"a": 12.387}, "sites": [["Mg", "24e", 0.3119, 0, 0], ["Pd", "4a", 0, 0, 0], ["Pd", "24d", 0, 0.25, 0.25], ["Al", "32f", 0.1185, 0.1185, 0.1185], ["Al", "32f", 0.3297, 0.3297, 0.3297]], "relaxed_in": "r²SCAN", "starting_structure": "a guess, made by putting other elements into another crystal's structure, and relaxing or resizing it with learned potentials"}, "ground_state": {"method": "r²SCAN", "program": "our DFT code", "energy_above_hull_meV_per_atom": 11, "magnetic_order": "none"}, "notes_on_the_results": {"notes": ["By Löwdin's projections, Al1's p orbital along the axis of Vzz holds 0.77 electrons, and the two across it 0.83 each on average; Al2's p orbital along the axis of Vzz holds 0.91 electrons, and the two across it 0.86 each on average. These counts move charge from anions to cations, so they compare only between sites with like neighbours, and to about 0.03 electron. In our tests an imbalance of under 0.2 electron followed the gradient poorly.", "The gradient at Pd2 is what is left of large parts that cancel. In our repeats of gradients over 0.3 × 10²¹ V/m² that passed our other checks, our DFT code's and VASP's sizes differed by over a quarter at 3 of 36 sites of Pd and 12 of 55 of Pt.", "At Mg and Pd2, a coarser mesh of k-points may change the gradient by up to a quarter, or by 0.04 × 10²¹ V/m² where it is small."]}, "run_times": {"this_property": ["Our DFT code, r²SCAN single point with electric field gradients (29 atoms, 6×6×6 k-mesh): 8 s on 16 vCPUs (Intel Xeon).", "Our DFT code, r²SCAN single point with electric field gradients (29 atoms, 5×5×5 k-mesh): 21 s on 4 vCPUs (Intel Xeon).", "Our DFT code, r²SCAN single point (29 atoms, 6×6×6 k-mesh): 12 s on 16 vCPUs (Intel Xeon).", "Together these used 6.7 vCPU-minutes."]}}